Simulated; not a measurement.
{"formula": "La2Au2SnGe", "space_group": "P3m1", "property": "optical response and colour of a metal", "method": {"name": "r²SCAN", "program": "dft", "known_error": "In our tests on 21 metals, its reflectance near 633 nm missed the measured one by 4 percentage points in the median, but by 19 to 28 in copper, TiN and AuAl₂, and in an earlier test by 38 in VN."}, "notes": ["The spectrum is that of independent particles, without local fields or spin–orbit coupling. The free electrons' damping isn't calculated, but taken as 0.1 eV. The transitions between bands are smeared by 0.1 eV, and their lifetimes, which would smooth peaks and dips, are left out.", "A reflectance is a flat surface's at normal incidence, and the colour is that of its mirror reflection in daylight. They and ε are means over polarisations. The film is free-standing and has that mean ε, and the sunlight is AM1.5G. The sphere is far smaller than the wavelength, and a value for a range is a mean over photon energy.", "r²SCAN puts the filled d bands of Au too high, so any transitions from them begin too low, in a true metal by some tenths of an eV. r²SCAN misplaces the f levels of La, so the transitions from or to them are unreliable."], "caution": "Some of these results are doubtful; see the notes after them.", "values": {"unscreened_plasma_energy_of_free_electrons_eV": null, "polarisation_of_plasmon_and_onset": "none, as they are those of the mean ε", "lowest_plasmon_eV": null, "interband_onset_eV": null, "reflectance_percent": {"450 nm": 48, "550 nm": 48, "633 nm": 56, "650 nm": 57}, "permittivity_at_633_nm": {"ε1": -1.5, "ε2": 18}, "interband_ε2": {"0.5 eV": 4.6, "0.75 eV": 9.5, "1 eV": 16, "1.25 eV": 43, "1.5 eV": 50, "2 eV": 17, "3 eV": 12, "5 eV": 9.7}, "plasmonic_quality_−ε1/ε2_at_633_nm": 0.09, "colour_CIELAB": {"L*": 76, "a*": 5, "b*": 2, "C*": 6}, "sunlight_absorbed_by_an_opaque_piece_percent": 45, "daylight_through_a_10_nm_film_percent": 29, "width_of_hyperbolic_range_eV": 0.0, "absorption_of_a_small_sphere_in_water_um2_per_um3": {"400 to 700 nm": 17, "700 to 1350 nm": 2.6}, "mean_interband_ε2_from_800_to_2500_nm": 25}, "structure": {"cell": {"a": 4.627, "c": 8.184}, "sites": [["La", "1a", 0, 0, 0], ["La", "1a", 0, 0, 0.4834], ["Au", "1b", "1/3", "2/3", 0.224], ["Au", "1c", "2/3", "1/3", 0.713], ["Sn", "1b", "1/3", "2/3", 0.7649], ["Ge", "1c", "2/3", "1/3", 0.2677]], "relaxed_in": "r²SCAN", "starting_structure": "a calculated one from the Open Quantum Materials Database"}, "ground_state": {"method": "r²SCAN", "program": "dft", "energy_above_hull_meV_per_atom": 22, "magnetic_order": "none"}, "notes_on_the_results": {"notes": ["In this method it is a semimetal, whose few free carriers depend on how the Fermi level is smeared. Their plasma energy comes out about 1.2 eV (1.4 across c and 0.7 along c), which is too rough to count as a value, and the plasmon gets none either.", "Up to 8 eV, the mean ε₂ of the transitions between bands has local peaks of 51 at 1.4 eV and 10 at 5.1 eV. It is already over 1 at 0.3 eV, the lowest energy that is looked at, so no onset is given.", "At 633 nm, by axis, ε is 1.5 + 20i across c and −7.6 + 13i along c. Depending on the polarisation, it reflects 53% across c and 61% along c, a contrast of 8 points.", "Between 0.5 and 5 eV, a small sphere of it in water absorbs with its most prominent peak at 4.48 eV, where its cross-section for each volume is 58 μm² per μm³ and ε is −0.74 + 6.6i for the polarisation that absorbs most. The sphere's plasmon needs ε₁ near −3.5 and a small ε₂.", "From 1.87 eV to 2.43 eV, ε₁ is negative for one polarisation and positive for another, and that is the widest of several such stretches. But to count as hyperbolic it has to be larger in size than ε₂ in both, and no such range is 0.05 eV wide. Within that stretch it comes nearest at 2.27 eV, where ε is 3.4 + 17i across c and −1.9 + 9.8i along c.", "The remaining notes are on the crystal's structure and ground state.", "Spin–orbit coupling takes the ground state's density of states at the Fermi level from 0.16 to 0.09 per eV per atom."]}, "run_times": {"this_property": ["r²SCAN single point with independent-particle optics (6 atoms, 450 k-points, 112 bands, k·p interpolation between the k-points): 93 s on 4 vCPUs (AMD EPYC)."]}}